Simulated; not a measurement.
{"formula": "AlNbO4", "space_group": "C2/m", "property": "point defect", "of": {"defect": "interstitial H"}, "method": {"name": "r²SCAN supercell at one k-point, searched from several starting structures in PBEsol, corrected for its size, and set against HSE06's band edges", "program": "VASP 6.6.1, with our DFT code for the band edges and the permittivity, and pydefect 0.10.1 for the correction", "known_error": "This sort of defect wasn't checked systematically, but donors' levels deeper than 0.1 eV were 0.4 eV from measured ones on average, and anion vacancies' 0.6 eV; formation energies were 0.5 eV off for Schottky and Frenkel pairs, nearly all in halides, and a like calculation of neutral oxygen vacancies was 0.8 eV off."}, "notes": ["Charges from +1 to −1 were calculated, in a supercell of 96 atoms whose images lie 9.9 Å apart. There, at one mean-value k-point, away from Γ, VASP relaxed ten defect structures with PBEsol, and then, with r²SCAN, the best at each charge that the defect held. A relaxation stops, often at its first step in the second functional, once it is predicted to gain under 4 meV more in the first or 8 meV in the second, and that gain is counted. One that runs out of steps may have up to 50 meV left. The size correction (after Kumagai and Oba) uses a static permittivity of 9.6 to 15.5 by axis.", "Only its likeliest places were calculated, so a lower one may have been missed. Only the nearest neighbours are listed, so longer bonds may be left out. In such a compound of Nb, HSE06's gap may be too wide as well as too narrow, and the levels' depths err with it. The edges' error also passes into the formation energies of charged states, and of those with a shallow or localised carrier.", "The remaining notes are on the crystal's structure and ground state.", "In a wide-gap oxide of Ti, V, Nb, Ta, Mo or W, the gap in r²SCAN is typically 0 to 15% below the measured edge of absorption, by our tests."], "caution": "Some of these results are doubtful; see the notes after them.", "values": {"host_band_gap_eV": 5.12, "stable_charges": [1, 0, -1], "transition_levels": [{"charges": "+1/0", "above_valence_band_eV": 3.91, "below_conduction_band_eV": 1.2, "kind": "electron localised at the defect"}, {"charges": "0/-1", "above_valence_band_eV": null, "below_conduction_band_eV": null}], "formation_energy_with_fermi_level_at_valence_band_top_eV": {"+1": -2.41, "0": 1.5, "-1": 6.08}, "formation_energy_with_fermi_level_in_mid_gap_eV": 0.14, "growth_for_these_energies": {"favours_the_defect": "most", "chemical_potentials_from_elements_at_0_K_eV": {"H": -0.71}, "in_equilibrium_with": ["H₂ gas at 1000 K and 1 bar"]}, "unpaired_electrons": {"+1": 0, "0": 1, "-1": 0}, "capture_of_a_carrier": {"charge_before": 0, "captures": "hole", "zero_phonon_line_eV": 3.91, "relaxation_energy_eV": 0.77, "mean_phonon_energy_meV": 106, "huang_rhys_factor": 7.3, "classical_barrier_to_nonradiative_capture_eV": 3.21, "emission_peak_if_radiative_eV": 3.14, "emission_width_at_300_K_eV": 0.68}}, "structure": {"cell": {"a": 12.135, "b": 3.766, "c": 6.482, "beta": 107.77}, "sites": [["Al", "4i", 0.2021, 0, 0.3235], ["Nb", "4i", 0.1047, 0, 0.7369], ["O", "4i", 0.0572, 0, 0.3624], ["O", "4i", 0.1409, 0, 0.0265], ["O", "4i", 0.2631, 0, 0.6418], ["O", "4i", 0.3575, 0, 0.2964]], "relaxed_in": "r²SCAN", "starting_structure": "a calculated one from the Materials Project"}, "ground_state": {"method": "r²SCAN", "program": "our DFT code", "energy_above_hull_meV_per_atom": 0, "magnetic_order": "none"}, "notes_on_the_results": {"notes": ["Aligned by the mean electrostatic potential, HSE06's valence-band top lies 0.76 eV below r²SCAN's, and its conduction-band bottom 0.36 eV above r²SCAN's, whose gap is 4.00 eV with the supercell's settings. Unless it is said below, a deep level stays put while those edges move, so its depth changes by that edge's shift.", "At the level (+1/0) the electron is localised on a single Nb (one with 6 O neighbours). Its energy is taken from the orbital that it fills, in the distorted cell with that orbital empty, since r²SCAN would spread it out, and moves with the conduction-band bottom from r²SCAN to HSE06. The level (0/−1) isn't settled, since if the localised electron comes out too deep, it comes out too near the conduction band. The crossing (+1/−1) doesn't depend on that, and lies 4.25 eV above the valence-band top.", "At a charge of +1, it has 1 O at 1.02 Å. At a charge of −1, it has 2 Nb at 1.99 to 2.10 Å and 2 O at 2.07 to 2.41 Å. At a charge of 0 the defect has the localised electron. 72% of its orbital is on one Nb. The Nb's 6 bonds to O, of 1.87 to 2.14 Å, lengthen by between 0.01 and 0.07 Å.", "At a charge of 0 the defect can capture a hole from the valence-band top, which frees 3.91 eV. The atoms then move, by 0.9 amu^½ Å in mass-weighted distance, and give 0.77 eV to phonons, so the emission peaks at 3.14 eV. Of that relaxation, 0.31 eV is the correction for the cell's size, mostly for the ions' polarisation beyond it. The motion and its forces are only those within the cell. By the forces that set off that motion, the phonons' mean energy is 106 meV, and so the Huang–Rhys factor is 7.3. That makes the band 0.67 eV wide at half its height in the cold, and 0.68 eV at 300 K. The two states' parabolas cross 3.2 eV up, which is the classical barrier to capture without light. Any error in HSE06's gap passes into these energies. Stiff modes rule the phonons' mean energy, so the Huang–Rhys factor is a lower bound. The hole is taken from its band's edge, though by this method it first traps itself in this crystal, by 0.56 eV, which would lower the zero-phonon line by as much. In our tests in GaN, this method's emission peaks were 0.15 to 0.9 eV too low.", "By this method an electron also traps itself in the perfect crystal, by 0.38 eV, so no more than the rest of its depth binds it to the defect.", "These numbers aren't settled, and are only for information. Counted from the valence-band top, the runs put the level (0/−1) at 4.58 eV.", "H₂ is taken as no richer than at 1000 K and 1 bar, and all else is at 0 K. Steam and hydrogen's other gaseous compounds are counted only as solids at 0 K, so in a crystal that hydrogen reduces easily the true formation energy is higher. With the Fermi level less than 2.41 eV above the valence-band top its energy is below zero, so it would form until it had pushed the Fermi level back."]}, "run_times": {"this_property": ["Our DFT code, r²SCAN single point (12 atoms, 72 k-points): 6 s on 4 vCPUs (AMD EPYC).", "Our DFT code, HSE06 single point with band energies (12 atoms, 36 k-points, bands at 6 k-points): 28 s on 16 vCPUs (AMD EPYC).", "Our DFT code, r²SCAN single point with band energies (12 atoms, 128 k-points, bands at 4 k-points): 8 s on 4 vCPUs (AMD EPYC).", "Our DFT code, r²SCAN DFPT Γ-point phonons, permittivity and Born charges with their ground state (12 atoms, 72 k-points, further k-points of its own for the field's response): 14 s on 16 vCPUs (AMD EPYC).", "pydefect, finite-size charge corrections, 16 runs: 2 to 3 s each on 4 vCPUs, summing to 39 s.", "Its runs, timed or not, include those on the perfect crystal, and any on an element, but not those behind its hull of competing phases."]}}